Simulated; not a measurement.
{"formula": "LaMgAuP2", "space_group": "P3m1", "property": "orbital make-up of the electronic states", "method": {"name": "r²SCAN, with Löwdin's projections of the states", "program": "our DFT code", "known_error": "In our tests on 61 crystals, our DFT code and VASP agreed within 0.05 eV on a centre and 1 point on a share nine times in ten, but another choice of orbitals often changes a share by 10 to 60% of itself, and typically moves a centre by 0.1 eV, or by 0.3 for an early metal's d and 0.7 for a metal's p."}, "notes": ["Our DFT code projects the states on free atoms' orbitals, made orthogonal by Löwdin's method, and our own script averages over energy, so counts and shares are approximate.", "A shell's centre is the mean energy of the middle 80% of its filled states, over all its element's atoms, and its marks are the means around their 10% and 90% points. Its count includes its share of the bonds, so a formally empty shell has one too.", "Energies are from the valence-band top, and states are counted down to −12 eV, or −17 for La 5d and P 3p. A shell may have gaps between its marks, so its centre is a mean and needn't be a level. Weight in a distant band can pull a mark far out, and the centre too.", "The shares of the highest filled and the lowest empty state are means over any states that are degenerate with them. Those within 0.3 eV can differ, since a flatter band nearby can outweigh that state.", "The rest of the states lies in shells that aren't named, such as most elements' outer s, or in no orbital, as between the atoms. Most metals' empty p shells aren't projected on, so their neighbours' counts and shares take in part of that weight.", "The d shell of La is wide enough to take in part of the neighbours' states, so its weight in the filled states can be too high.", "The f shell of La is empty in the free atom, so its count is mixed in from other states, and its weight in the filled states depends much on the projection.", "r²SCAN puts the empty f levels of La too low, so their share of the lowest empty states can be too high.", "These states are calculated without spin–orbit coupling, which would split Au 5d."], "structure": {"cell": {"a": 4.243, "c": 6.985}, "sites": [["La", "1a", 0, 0, 0], ["Mg", "1b", "1/3", "2/3", 0.4005], ["Au", "1c", "2/3", "1/3", 0.664], ["P", "1b", "1/3", "2/3", 0.7658], ["P", "1c", "2/3", "1/3", 0.2674]], "relaxed_in": "r²SCAN", "starting_structure": "a calculated one, made by putting other elements into a structure from the Materials Project or the Crystallography Open Database and relaxing it with the learned potential PET-OMat"}, "values": {"filled_shells": {"La 5d": {"electrons_per_atom": 2.1, "centre_eV": null, "lower_mark_eV": null, "upper_mark_eV": -1.3}, "La 4f": {"electrons_per_atom": 0.2, "centre_eV": -2.05, "lower_mark_eV": -5.8, "upper_mark_eV": -0.6}, "Au 5d": {"electrons_per_atom": 9.7, "centre_eV": -4.89, "lower_mark_eV": -6.0, "upper_mark_eV": -2.6}, "P 3p": {"electrons_per_atom": 4.2, "centre_eV": -3.07, "lower_mark_eV": -5.8, "upper_mark_eV": -1.2}}, "shares_within_0.3_eV_of_the_valence_band_top_percent": {"P 3p": 54, "Au 5d": 20, "La 5d": 12, "La 4f": 9, "the rest": 4}, "shares_within_0.3_eV_of_the_conduction_band_bottom_percent": {"La 5d": 59, "P 3p": 11, "La 4f": 8, "Au 5d": 5, "the rest": 17}, "shares_of_the_highest_filled_state_percent": {"P 3p": 57, "Au 5d": 20, "La 4f": 13, "La 5d": 8, "the rest": 2}, "shares_of_the_lowest_empty_state_percent": {"La 5d": 61, "P 3p": 10, "La 4f": 7, "Au 5d": 5, "the rest": 17}}, "ground_state": {"method": "r²SCAN", "program": "our DFT code", "energy_above_hull_meV_per_atom": 0, "magnetic_order": "none"}, "notes_on_the_results": {"notes": ["Part of La 5d lies far down, among the s bands, which pull its lower mark down to −9.4 eV, and can pull its centre too, which comes out at −3.51 eV, so neither is given as a value.", "The remaining notes are on the crystal's structure and ground state.", "At its size, the gap in r²SCAN is typically 20 to 40% too narrow, by our tests, and can be under half the real one."]}, "run_times": {"this_property": ["Our DFT code, r²SCAN single point with density of states (5 atoms, 320 k-points, 1,800-point k-mesh for the density of states): 29 s on 4 vCPUs (AMD EPYC)."]}}